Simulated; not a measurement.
{"formula": "HfTiO4", "space_group": "Cmmm", "property": "refractive index and optical absorption", "method": {"name": "r²SCAN by independent particles, moved to HSE06's gap, without excitons, local fields, phonons or spin–orbit coupling", "program": "dft", "known_error": "In our tests on 54 crystals with direct gaps over 1.2 eV, it missed the refractive index measured below the gap by 3% on average, while Abbe numbers were about a quarter too high, and absorption near the edge was often only half the measured."}, "notes": ["The onsets share the error of HSE06's gap. In our tests on 25 oxides of early transition metals to which it gave 2 to 4 eV, HSE06 missed the measured gap, mostly an edge of absorption, by 0.4 eV on average, and was usually too wide.", "The remaining notes are on the crystal's structure and ground state.", "The gap in r²SCAN is typically 20 to 30% too narrow, by our tests."], "structure": {"cell": {"a": 6.633, "b": 6.692, "c": 3.101}, "sites": [["Hf", "2a", 0, 0, 0], ["Ti", "2c", 0.5, 0, 0.5], ["O", "4h", 0.205, 0, 0.5], ["O", "4i", 0, 0.3129, 0]], "relaxed_in": "r²SCAN", "starting_structure": "a calculated one from the Alexandria database"}, "values": {"refractive_index_at_long_wavelengths": 2.23, "electronic_permittivity": 4.95, "refractive_index_at_589_nm": 2.3, "refractive_index_at_589_nm_by_polarisation": {"along a": 2.29, "along b": 2.21, "along c": 2.4}, "birefringence_at_long_wavelengths": 0.17, "birefringence_at_589_nm": 0.185, "abbe_number": 23, "onset_of_direct_absorption_at_1_per_μm_eV": 4.35, "onset_above_band_gap_eV": 0.6, "onset_of_direct_absorption_at_10_per_μm_eV": 4.73, "direct_absorption_at_589_nm_per_μm": 0, "efficiency_of_an_ideal_solar_cell_0.5_μm_thick_by_direct_absorption_percent": 0.0}, "measured": ["Measured on HfTiO4 (orthorhombic, Pbcn): refractive index 2.08 (film, at 550 nm, as deposited, XPS Hf:Ti 0.48:0.52).", "Measured on HfTiO4 (orthorhombic, Pbcn): refractive index 2.2 (film, at 550 nm, annealed, XPS Hf:Ti 0.38:0.62)."], "ground_state": {"method": "r²SCAN", "program": "dft", "energy_above_hull_meV_per_atom": 61, "magnetic_order": "none"}, "notes_on_the_results": {"notes": ["Every transition is moved up by 1.23 eV, which makes the least direct gap 3.88 eV, as in HSE06. The band gap in HSE06 is 3.74 eV, and without phonons nothing is absorbed between the two.", "The transition across r²SCAN's least direct gap, at Γ, is forbidden or nearly so: its Kane energy 2|p|²/m is under 0.01 eV. The first transition at that point whose mean Kane energy is 1 eV or more lies 0.78 eV higher.", "Direct absorption that is under 1 per μm, but can still matter in a thick piece, begins at the least direct gap of 3.88 eV.", "Some polarisation reaches 1 per μm at 4.29 eV, and at 4.63 eV all of them do, a spread of 0.34 eV. By axis, it is first reached at 4.63 eV along a, 4.29 eV along b and 4.42 eV along c.", "Up to 11 eV, the mean ε₂, smoothed, has peaks of 8.6 at 5.4 eV and 6.6 at 8.5 eV.", "The remaining notes are on the crystal's structure and ground state.", "Another structure of this formula, one from the Materials Project in space group P1, lies 32 meV per atom below the crystal."]}, "run_times": {"this_property": ["HSE06 single point with band energies (6 atoms, 128 k-points, bands at 1 k-point): 6 s on 16 vCPUs (AMD EPYC).", "r²SCAN single point with independent-particle optics, 2 runs (6 atoms, 216 k-points): 7 s (1 k-point for the optics, 20 empty bands) and 67 s (27 empty bands) on 4 vCPUs (AMD EPYC).", "Together these used 6.5 vCPU-minutes."]}}